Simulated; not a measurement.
{"formula": "HfZrCu2Ga2", "space_group": "P-6m2", "property": "Bader charges", "method": {"name": "r²SCAN, with Bader's analysis of the density", "program": "our DFT code", "known_error": "In our tests on over 100 crystals, our DFT code's and VASP's mean charges of an element differed by 0.01 e in the median, and by about 0.3 e at most, in perchlorates, where our DFT code's match a calculation with all the electrons."}, "notes": ["A Bader charge is not an oxidation state: in a salt it's usually smaller, and in an alloy it also counts how the atoms share the space.", "Our own script averages the atoms' charges, and gives any maximum of the density on a bond between two like atoms of a non-metal or metalloid to those atoms.", "Electrons between the atoms, as in an electride, count as an atom's unless the density has a maximum there.", "The values leave out spin–orbit coupling."], "caution": "The crystal's structure or ground state is in some doubt; see the notes after the results.", "structure": {"cell": {"a": 4.162, "c": 6.504}, "sites": [["Hf", "1a", 0, 0, 0], ["Zr", "1b", 0, 0, 0.5], ["Cu", "2h", "1/3", "2/3", 0.2887], ["Ga", "2i", "2/3", "1/3", 0.2261]], "relaxed_in": "r²SCAN", "starting_structure": "a calculated one from the Open Quantum Materials Database"}, "values": {"mean_charges_e": {"Hf": 1.51, "Zr": 1.55, "Cu": -0.81, "Ga": -0.72}, "mean_basin_volumes_Å3": {"Hf": 15.1, "Zr": 14.2, "Cu": 16.1, "Ga": 18.0}}, "ground_state": {"method": "r²SCAN", "program": "our DFT code", "energy_above_hull_meV_per_atom": 19, "magnetic_order": "none"}, "notes_on_the_results": {"notes": ["The remaining notes are on the crystal's structure and ground state.", "The crystal lies 19 meV per atom above another structure of this formula, one from OQMD in space group P-6m2 too but with its atoms arranged differently."]}, "run_times": {"this_property": ["Our DFT code, r²SCAN single point with Bader charges (6 atoms, 1,152 k-points): 51 s on 4 vCPUs (Intel Xeon)."]}}